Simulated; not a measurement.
{"formula": "Ba2ZnO3", "space_group": "C2/c", "property": "barrier to an ion's migration", "of": {"ion": "O", "charge": -2, "mechanism": "vacancy", "path": "the easiest"}, "method": {"name": "r²SCAN in a supercell, on paths from nudged elastic bands in the learned potential PET-MAD", "program": "The DFT code, with UPET 0.3.1 and ASE 3.30 for the paths", "known_error": "For doubly charged ions in crystals without moments we have compared only four barriers with measurements, which plain r²SCAN missed by 0.1 to 0.3 eV, three of them too low."}, "notes": ["The barrier is the least energy, above the lowest form of one isolated vacancy, at which the hops that were found join into an endless path. The energy to make the vacancy, its binding to other defects, and zero-point motion are left out.", "The supercell has 72 atoms and repeats every 10.5 Å, with the crystal's lattice held. The vacancy is made by removing O²⁻, against a uniform background charge, so no polaron goes with it.", "The potential's own values come from structures that the learned potential PET-MAD relaxed and DFT didn't. The potential was trained on r²SCAN, and has no notion of charge.", "The limiting hop is that of DFT's path, and needn't be the one that sets the potential's own barrier.", "Within one search, any second potential only recalculates the energies, with no atom moved, and its figures aren't given here.", "An element's sites are numbered in the order in which the structure lists them.", "Fixed settings of the search for hops, unless a run says otherwise: BFGS relaxes the defect's forms to 0.015 eV/Å or for 150 steps, whichever comes first. A band starts with 5 to 9 images between its ends, and has springs of 1 eV/Å² and the improved tangent. FIRE moves it to 0.3 eV/Å or for 25 steps, and then, with its top image climbing and looser limits for the others, to 0.04 eV/Å or for 80 steps. A band that passes a resting place is split there. A top image that hasn't settled is then moved on its own, by BFGS. A hop is given up if its ends relax to other places, if over 0.12 eV/Å is left on its top image, or if an atom jumps over 2.2 Å between images. In a larger cell BFGS relaxes each form and saddle to 0.01 eV/Å or for 110 steps, with a saddle kept from moving along its band. Any band still running 120 minutes into the search is stopped, and so is any relaxation at 180 minutes.", "Fixed settings of DFT's correction of a hop: it takes up to 10 quasi-Newton steps, which start from the potential's force constants and move no atom over 0.2 Å. They end once the next is predicted to change the energy by under 0.02 eV, or 0.06 after the last that is allowed, and that change is added. A saddle whose first forces reach 0.15 eV/Å (rms) is also tested by a step off it, if any step is left.", "The remaining notes are on the crystal's structure and ground state.", "The gap in r²SCAN is typically 20 to 30% too narrow, by our tests."], "caution": "Some of these results are doubtful; see the notes after them.", "values": {"barrier_eV": 0.56, "path_crosses_the_crystal": "along a", "hops_calculated_in_DFT": [{"between": "O3 and O3", "length_Å": 3.53, "direction": "in the ac plane", "saddle_above_the_lowest_form_eV": 0.55}, {"between": "O1 and O3", "length_Å": 3.09, "saddle_above_the_lowest_form_eV": 0.56}, {"between": "O2 and O4", "length_Å": 3.06, "saddle_above_the_lowest_form_eV": 0.6}, {"between": "O2 and O3", "length_Å": 3.48, "saddle_above_the_lowest_form_eV": 0.67}, {"between": "O4 and O3", "length_Å": 3.59, "saddle_above_the_lowest_form_eV": 0.92}, {"between": "O2 and O1", "length_Å": 3.12, "direction": "in the ab plane", "saddle_above_the_lowest_form_eV": 0.93}, {"between": "O1 and O4", "length_Å": 3.29, "direction": "along ⟨2 1 −2⟩", "saddle_above_the_lowest_form_eV": 1.01}, {"between": "O4 and O4", "length_Å": 3.55, "saddle_above_the_lowest_form_eV": 1.02}], "energy_above_the_lowest_form_eV": {"O2": 0.0, "O1": 0.01, "O4": 0.16, "O3": 0.23}, "neighbours_of_the_moving_ion": {"at_the_limiting_saddle": "1 Zn at 1.81 Å and 2 Ba at 2.50 to 2.60 Å", "nearest_other_atom_there": "Ba at 3.09 Å", "nearest_Zn_there_had_they_not_moved": "1.58 Å", "nearest_Zn_when_it_is_on_its_lattice_site": "1 at 1.98 Å"}, "by_the_learned_potential_alone": {"barrier_without_size_correction_eV": null, "energies_along_the_limiting_hop_without_size_correction_eV": [0.25, 0.61, 1.26, 1.57, 1.69, 1.29, 0.85], "limiting_hop_bows_by_Å": 0.5}}, "structure": {"cell": {"a": 5.849, "b": 11.374, "c": 12.585, "beta": 93.29}, "sites": [["Ba", "8f", 0.2336, 0.2051, 0.3474], ["Ba", "8f", 0.2409, 0.1037, 0.925], ["Zn", "8f", 0.2294, 0.4983, 0.8362], ["O", "4e", 0, 0.003, 0.25], ["O", "4e", 0, 0.4063, 0.25], ["O", "8f", 0.1818, 0.3297, 0.8669], ["O", "8f", 0.2271, 0.0985, 0.5352]], "relaxed_in": "r²SCAN", "starting_structure": "a measured one from the Crystallography Open Database"}, "ground_state": {"method": "r²SCAN", "program": "dft", "energy_above_hull_meV_per_atom": 0, "magnetic_order": "none"}, "notes_on_the_results": {"notes": ["As the potential relaxes it in this supercell, without DFT, the vacancy is lowest at O2. It is 0.25 eV higher at O1, 0.85 eV higher at O3 and 1.13 eV higher at O4.", "The barrier isn't corrected for the strain between the defect and its periodic copies, which is often worth 0.1 eV. The potential's correction, from a cell of 288 atoms (17.0 Å), wasn't applied, since the potential is too far from r²SCAN here. By a sum over point charges, the charge's interaction with its copies makes the barrier too high by about 0.4 eV divided by the static permittivity, which wasn't calculated.", "On the potential's vacancy and saddle, r²SCAN found forces of 0.42 eV/Å (rms). Relaxing them in r²SCAN moved atoms by up to 0.65 Å. That took 5 steps for the vacancy and 1 step for the saddle.", "No barrier is given for all three directions, since DFT didn't settle the saddle in 10 steps from the learned potential's structure.", "The potential's own barrier has no value, since the vacancy's forms shift against each other by 0.35 eV between supercells of 72 and 288 atoms. Taken as they stand, its energies give 1.75 eV in this supercell.", "The search follows a limited number of forms and hops, and can miss a lower path. Of 27 candidate hops, 19 were followed to a saddle."]}, "run_times": {"this_property": ["The learned potential PET-MAD, relaxations and nudged elastic bands for a vacancy's hops (71 atoms, at least 19 paths, minima and saddles relaxed again with 287 atoms): 17 min on 16 vCPUs (Intel Xeon).", "The learned potential PET-MAD, finite-difference Hessian to precondition DFT's steps, 12 runs (71 atoms): 48 to 81 s each on 4 vCPUs (AMD EPYC), summing to 14 min.", "r²SCAN single point, 44 runs (71 atoms, 1 k-point, charged cell): 15 to 27 s each on 4 vCPUs (AMD EPYC), summing to 13 min.", "Together these used 6.3 vCPU-hours."]}}